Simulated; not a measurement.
{"formula": "SnO", "space_group": "P4/nmm", "property": "relaxed structure and ground state", "method": {"name": "RPBE", "program": "dft", "in_general": "The crystal is relaxed with density functional theory in a plane-wave PAW code, using RPBE, a GGA functional, with spin. DFT starts from a learned potential's guess (PET-MAD or PET-OMat) where that lies near the starting structure, and from the starting structure too where the guess goes far. A few collinear magnetic orders are tried wherever a moment survives, and the relaxation keeps the starting symmetry unless such an order lowers it. All this is at 0 K, for perfectly ordered crystals, without zero-point energy, spin–orbit coupling, a Hubbard U or long-range dispersion forces."}, "caution": "Some of these results are doubtful; see the notes after them.", "values": {"volume_Å3_per_atom": 22.06, "density_g_per_cm3": 5.07, "formation_energy_eV_per_atom": -1.136, "band_gap_eV": 1.52, "least_direct_gap_eV": 1.84, "magnetic_order": "none"}, "structure": {"origin_choice": 2, "cell": {"a": 3.911, "c": 5.768}, "sites": [["Sn", "2c", 0.25, 0.25, 0.2022], ["O", "2a", 0.75, 0.25, 0]], "relaxed_in": "RPBE", "starting_structure": "a measured one from the Crystallography Open Database", "before_relaxation": {"space_group": "P4/nmm", "origin_choice": 2, "cell": {"a": 3.799, "c": 4.841}, "sites": [["Sn", "2c", 0.25, 0.25, 0.2369], ["O", "2a", 0.75, 0.25, 0]]}}, "measured": ["Measured at an unlisted temperature: a = 3.799 Å and c = 4.841 Å (Izumi, Journal of Solid State Chemistry, 1981; COD 1100021). The relaxed volume is 26.3% larger. In the measured cell, the relaxed fractional coordinates put every atom within 0.17 Å of its measured place."], "notes_on_the_results": {"notes": ["Relaxed SnO: space group P4/nmm, 4 atoms in the primitive cell, 22.06 Å³ per atom, 5.07 g/cm³", "Neighbours: Sn has 4 O at 2.28 Å [SnO₄, all to one side, with angles of 75 and 118°]. O has 4 Sn at 2.28 Å. The shortest Sn–Sn distance is 3.62 Å.", "The strongest bonds, judged by their lengths, form layers, and the shortest contact between those is Sn–Sn at 4.41 Å.", "Formation energy: −1.136 eV per atom, from grey Sn (space group Fd-3m) and O₂ molecules.", "Magnetism: no moments survive from a start with parallel spins.", "Band gap (RPBE): 1.52 eV, indirect, from Γ to M. The least direct gap is 1.84 eV, at Γ."], "on_the_method": {"caveats": ["Its layers, chains or molecules are all but unbound in this functional, so its volume probably depends on where the relaxation stopped."]}}, "run_times": {"this_calculation": ["RPBE single point (4 atoms, 108 k-points, spin-polarised): 4 s on 4 vCPUs (AMD EPYC).", "RPBE relaxation, 3 runs (4 atoms): from 5 s (192 k-points, 2 steps) to 10 s (256 k-points, 12 steps) on 4 vCPUs (AMD EPYC), summing to 20 s.", "RPBE single point with band energies, 2 runs (4 atoms, 96 k-points): 4 s (bands at 6 k-points) and 5 s (bands at 72 k-points) on 4 vCPUs (AMD EPYC).", "Together these used 2.2 vCPU-minutes."]}}